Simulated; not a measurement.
{"formula": "MnPt4Zn5", "space_group": "Pmma", "property": "magnetic moments under pressure", "method": {"name": "r²SCAN, from cells of slightly less and more volume with the shape and atoms relaxed, at 0 K", "program": "dft", "known_error": "In our tests of r²SCAN on three strongly magnetic metals, the net moment's fall with pressure was within 12% of the measured one in two of them, but three times too small in YFe₂, and in 29 crystals whose d ln m/d ln V was 1 or more, another meta-GGA found no magnetic order in half, and typically differed by a factor of two in the rest."}, "notes": ["The values leave out spin–orbit coupling.", "The remaining notes are on the crystal's structure and ground state.", "r²SCAN can give a metal moments that are too large, or that the real one lacks, and can choose the wrong order."], "caution": "Some of these results are doubtful; see the notes after them.", "structure": {"cell": {"a": 4.453, "b": 14.059, "c": 4.539}, "sites": [["Mn", "2e", 0.25, 0, 0.2069], ["Pt", "4k", 0.25, 0.1944, 0.2113], ["Pt", "4k", 0.25, 0.3986, 0.2162], ["Zn", "2f", 0.25, 0.5, 0.7151], ["Zn", "4k", 0.25, 0.1005, 0.706], ["Zn", "4k", 0.25, 0.2982, 0.7127]], "relaxed_in": "r²SCAN", "starting_structure": "a calculated one from the Alexandria database"}, "values": {"log_moment_slope_with_log_volume": 0.7, "hydrostatic_bulk_modulus_GPa": 161}, "ground_state": {"method": "r²SCAN", "program": "dft", "energy_above_hull_meV_per_atom": 92, "magnetic_order": "antiferromagnetic"}, "notes_on_the_results": {"notes": ["With 2% less and more volume (steps of 0.02 in ln V), and the shape and atoms relaxed, in the same magnetic order, the pressure changes by +3.38 and −3.06 GPa, which is a bulk modulus of 161 GPa. Each 1% of volume changes a by 0.35%, b by 0.23% and c by 0.42%.", "The integral of the spin density's size, which is 0.44 μB per atom, changes by −1.45% when squeezed and by +1.33% when stretched, so d ln m/d ln V is 0.70.", "In this method a strain lowers the structure's energy, so it is mechanically unstable, and these results are for it with its symmetry kept.", "The remaining notes are on the crystal's structure and ground state.", "The crystal's relaxation began in space group P4/mmm with 10 atoms in the primitive cell, and didn't keep that symmetry.", "Against the structure on which the magnetic orders were first compared, the lowest one's relaxation strains the crystal by up to 1.3% and shifts atoms by up to 0.20 Å."]}, "run_times": {"this_property": ["r²SCAN relaxation in a fixed cell, 6 runs (40 atoms, 162 k-points, spin-polarised): from 66 s (2 steps) to 6.8 min (4 steps) on 16 vCPUs, summing to 24 min."]}}